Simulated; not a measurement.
{"material": "Ni(111) on W₂C(101) (ζ-Fe₂N structure)", "family": "metal films on ceramics with which they would react", "design": {"metal": "Ni(111)", "substrate": "W2C(101)"}, "interface": "Ni(111) on W₂C(101) (ζ-Fe₂N structure)", "metal_structure": "fcc", "model": "A clean film on a clean face, at 0 K. It is strained to a common cell with at least six of its atoms to a layer, and never to a smaller one or a multiple of that, even where the two lattices match, so it usually meets the face at many different sites. The work of adhesion is the work to part them, or twice the metal's surface energy if that is less. The contact angle follows from it by the Young–Dupré equation.", "method": "r²SCAN+rVV10 with PAW at 450 eV, in the DFT code. The learned potential PET-MAD searched for the face's reconstruction and the film's placing, and DFT relaxed the lowest that it found, with the ceramic's lower half held and the film's outer layers rigid. There is no dipole correction. Each material's crystal and surface energy, and an insulator's band edges, were calculated once beforehand, and aren't among this design's timed runs.", "check_against_measurements": {"summary": "This method failed its check. On 45 pairs that would react, changes in the work of adhesion were 1.3 J/m² from those of liquid drops, mostly read at second hand, where 0.45 was allowed and predicting none gives 0.94. Under half of the large changes had the right sign. The drops' works were divided by 0.78, for temperature. A real drop lies on the products of its reaction, while this film lies on the unreacted crystal. The angle was not scored, and the height and any barrier are unchecked.", "properties": {}}, "warnings": ["The pair was screened for reactions by a potential with no spin, which can miss this metal's."], "caution": "Some of these results are doubtful; see the notes after them.", "work_of_adhesion_J_per_m2": 4.37, "work_to_part_J_per_m2": 4.37, "work_to_part_before_sides_relax_J_per_m2": 5.7, "work_to_part_by_PET_MAD_J_per_m2": 4.2, "given_back_as_sides_relax_J_per_m2": {"film": 0.9, "ceramic": 0.43}, "contact_angle_degrees": 40, "metal_surface_energy_J_per_m2": 2.47, "ceramic_surface_energy_mean_of_both_faces_J_per_m2": 3.32, "first_layer_above_highest_ceramic_atom_angstrom": 1.64, "first_layer_to_nearest_ceramic_atom": {"Ni–W": {"least_angstrom": 2.33, "mean_angstrom": 2.53, "film_atoms": 17, "film_atoms_near_the_least": 15, "near_means_within_angstrom": 0.35}, "Ni–C": {"least_angstrom": 1.93, "mean_angstrom": 2.65, "film_atoms": 17, "film_atoms_near_the_least": 6, "near_means_within_angstrom": 0.35}}, "in_the_top_angstrom_of_a_cell_of_the_bare_face": "2 C and 4 W", "area_angstrom2": 85.1, "film_principal_strains": [0.0311, -0.0674], "angle_as_laid_between_film_shortest_in_plane_bond_and_face_shortest_repeat_degrees": 21.1, "k_mesh": [4, 2, 1], "crystals": ["W₂C is indexed in Pbcn, with a = 4.710 Å, b = 6.064 Å, c = 5.195 Å, as DFT relaxed it. It started from the Materials Project's entry mp-2034, which PET-MAD relaxed first."], "structure_relaxed_by_PET_MAD": {"cell_angstrom": [[0.0, 6.064, 0.0], [-14.025, 0.0, 0.0], [0.0, 0.0, 28.146]], "elements": ["W", "W", "W", "W", "C", "C", "C", "C", "W", "W", "W", "W", "W", "W", "W", "W", "C", "C", "C", "C", "W", "W", "W", "W", "W", "W", "W", "W", "C", "C", "C", "C", "W", "W", "W", "W", "W", "W", "W", "W", "C", "C", "C", "C", "W", "W", "W", "W", "W", "W", "W", "W", "C", "C", "C", "C", "W", "W", "W", "W", "W", "W", "W", "W", "C", "C", "C", "C", "W", "W", "W", "W", "Ni", "Ni", "Ni", "Ni", "Ni", "Ni", "Ni", "Ni", "Ni", "Ni", "Ni", "Ni", "Ni", "Ni", "Ni", "Ni", "Ni", "Ni", "Ni", "Ni", "Ni", "Ni", "Ni", "Ni", "Ni", "Ni", "Ni", "Ni", "Ni", "Ni", "Ni", "Ni", "Ni", "Ni", "Ni", "Ni", "Ni", "Ni", "Ni", "Ni", "Ni", "Ni", "Ni", "Ni", "Ni", "Ni", "Ni", "Ni", "Ni", "Ni", "Ni", "Ni", "Ni", "Ni", "Ni", "Ni", "Ni", "Ni", "Ni", "Ni", "Ni", "Ni", "Ni", "Ni", "Ni", "Ni", "Ni", "Ni"], "positions_angstrom": [[-6.372, 2.267, 5.741], [-13.385, 2.267, 5.741], [-6.339, 5.299, 5.764], [-13.352, 5.299, 5.764], [-1.356, 5.298, 5.712], [-8.369, 5.298, 5.712], [-4.879, 3.778, 5.5], [-11.891, 3.778, 5.5], [-3.344, 5.158, 6.175], [-10.357, 5.158, 6.175], [-3.362, 2.391, 6.168], [-10.374, 2.391, 6.168], [-1.201, 3.766, 7.194], [-8.213, 3.766, 7.194], [-1.197, 0.742, 7.227], [-8.21, 0.742, 7.227], [-3.292, 0.749, 7.456], [-10.305, 0.749, 7.456], [-8.389, 2.243, 5.686], [-1.377, 2.243, 5.686], [-5.376, 0.762, 7.699], [-12.389, 0.762, 7.699], [-5.358, 3.75, 7.8], [-12.371, 3.75, 7.8], [-3.115, 2.262, 8.934], [-10.128, 2.262, 8.934], [-3.112, 5.309, 8.939], [-10.125, 5.309, 8.939], [-1.658, 3.768, 9.224], [-8.67, 3.768, 9.224], [-5.175, 5.33, 9.216], [-12.188, 5.33, 9.216], [-0.227, 5.319, 9.477], [-7.24, 5.319, 9.477], [-0.185, 2.287, 9.523], [-7.198, 2.287, 9.523], [-5.033, 3.766, 10.662], [-12.059, 3.765, 10.654], [-4.987, 0.741, 10.73], [-12.024, 0.73, 10.726], [-0.106, 0.729, 10.959], [-7.095, 0.734, 10.943], [-3.587, 2.286, 11.063], [-10.611, 2.287, 10.999], [-2.198, 0.732, 11.299], [-9.193, 0.754, 11.248], [-2.121, 3.774, 11.301], [-9.14, 3.779, 11.27], [-6.978, 2.269, 12.368], [-13.993, 2.265, 12.397], [-6.926, 5.32, 12.436], [-13.976, 5.306, 12.468], [-2.011, 5.31, 12.82], [-9.019, 5.339, 12.72], [-5.515, 3.751, 12.688], [-12.526, 3.762, 12.688], [-4.09, 5.288, 13.045], [-11.117, 5.324, 12.903], [-4.016, 2.298, 13.17], [-11.073, 2.254, 13.059], [-1.815, 3.698, 14.183], [-8.88, 3.747, 14.064], [-1.911, 0.845, 14.232], [-8.928, 0.795, 14.199], [-0.376, 2.23, 14.607], [-7.488, 2.222, 14.559], [-3.964, 0.708, 14.604], [-10.93, 0.881, 14.779], [-6.003, 0.685, 14.651], [-12.971, 0.672, 14.57], [-6.102, 3.748, 14.674], [-13.042, 3.817, 14.696], [-4.231, 6.404, 16.497], [-3.719, 10.271, 15.64], [-2.7, 8.23, 16.466], [-6.86, 6.897, 16.879], [-5.906, 10.817, 16.767], [-5.172, 8.573, 16.638], [-9.342, 6.95, 16.782], [-8.103, 5.166, 15.916], [-7.92, 8.939, 16.432], [-11.711, 7.1, 16.744], [-10.758, 5.142, 15.504], [-10.477, 8.753, 15.574], [-14.213, 7.7, 16.514], [-13.382, 5.441, 16.633], [-12.355, 9.413, 16.864], [-15.888, 5.886, 16.491], [-15.021, 9.86, 16.588], [-3.946, 7.738, 18.606], [-3.148, 5.58, 18.572], [-2.332, 9.506, 18.584], [-6.438, 8.163, 18.702], [-5.597, 5.996, 18.707], [-4.754, 9.899, 18.622], [-8.916, 8.465, 18.622], [-8.161, 6.242, 18.704], [-7.348, 10.241, 18.544], [-11.263, 8.683, 18.696], [-10.532, 6.461, 18.725], [-9.788, 10.467, 17.645], [-13.873, 9.108, 18.651], [-13.06, 6.958, 18.647], [-12.157, 4.803, 18.658], [-15.536, 7.35, 18.552], [-14.717, 5.198, 18.622], [-3.613, 9.079, 20.644], [-2.788, 6.939, 20.644], [-1.963, 4.798, 20.644], [-6.088, 9.436, 20.644], [-5.263, 7.296, 20.644], [-4.438, 5.155, 20.644], [-8.563, 9.793, 20.644], [-7.738, 7.652, 20.644], [-6.913, 5.512, 20.644], [-11.038, 10.149, 20.644], [-10.213, 8.009, 20.644], [-9.388, 5.869, 20.644], [-13.513, 10.506, 20.644], [-12.688, 8.366, 20.644], [-11.863, 6.225, 20.644], [-15.163, 8.722, 20.644], [-14.338, 6.582, 20.644], [-4.163, 6.463, 22.646], [-3.338, 10.387, 22.646], [-2.513, 8.247, 22.646], [-6.638, 6.82, 22.646], [-5.813, 10.744, 22.646], [-4.988, 8.604, 22.646], [-9.113, 7.177, 22.646], [-8.288, 5.036, 22.646], [-7.463, 8.96, 22.646], [-11.588, 7.533, 22.646], [-10.763, 5.393, 22.646], [-9.938, 9.317, 22.646], [-14.063, 7.89, 22.646], [-13.238, 5.75, 22.646], [-12.413, 9.674, 22.646], [-15.713, 6.106, 22.646], [-14.888, 10.03, 22.646]]}, "structure_relaxed_by_DFT": {"cell_angstrom": [[0.0, 6.064, 0.0], [-14.025, 0.0, 0.0], [0.0, 0.0, 28.146]], "elements": ["W", "W", "W", "W", "C", "C", "C", "C", "W", "W", "W", "W", "W", "W", "W", "W", "C", "C", "C", "C", "W", "W", "W", "W", "W", "W", "W", "W", "C", "C", "C", "C", "W", "W", "W", "W", "W", "W", "W", "W", "C", "C", "C", "C", "W", "W", "W", "W", "W", "W", "W", "W", "C", "C", "C", "C", "W", "W", "W", "W", "W", "W", "W", "W", "C", "C", "C", "C", "W", "W", "W", "W", "Ni", "Ni", "Ni", "Ni", "Ni", "Ni", "Ni", "Ni", "Ni", "Ni", "Ni", "Ni", "Ni", "Ni", "Ni", "Ni", "Ni", "Ni", "Ni", "Ni", "Ni", "Ni", "Ni", "Ni", "Ni", "Ni", "Ni", "Ni", "Ni", "Ni", "Ni", "Ni", "Ni", "Ni", "Ni", "Ni", "Ni", "Ni", "Ni", "Ni", "Ni", "Ni", "Ni", "Ni", "Ni", "Ni", "Ni", "Ni", "Ni", "Ni", "Ni", "Ni", "Ni", "Ni", "Ni", "Ni", "Ni", "Ni", "Ni", "Ni", "Ni", "Ni", "Ni", "Ni", "Ni", "Ni", "Ni", "Ni"], "positions_angstrom": [[-6.372, 2.267, 5.741], [-13.385, 2.267, 5.741], [-6.339, 5.299, 5.764], [-13.352, 5.299, 5.764], [-1.356, 5.298, 5.712], [-8.369, 5.298, 5.712], [-4.879, 3.778, 5.5], [-11.891, 3.778, 5.5], [-3.344, 5.158, 6.175], [-10.357, 5.158, 6.175], [-3.362, 2.391, 6.168], [-10.374, 2.391, 6.168], [-1.201, 3.766, 7.194], [-8.213, 3.766, 7.194], [-1.197, 0.742, 7.227], [-8.21, 0.742, 7.227], [-3.292, 0.749, 7.456], [-10.305, 0.749, 7.456], [-8.389, 2.243, 5.686], [-1.377, 2.243, 5.686], [-5.376, 0.762, 7.699], [-12.389, 0.762, 7.699], [-5.358, 3.75, 7.8], [-12.371, 3.75, 7.8], [-3.115, 2.262, 8.934], [-10.128, 2.262, 8.934], [-3.112, 5.309, 8.939], [-10.125, 5.309, 8.939], [-1.658, 3.768, 9.224], [-8.67, 3.768, 9.224], [-5.175, 5.33, 9.216], [-12.188, 5.33, 9.216], [-0.227, 5.319, 9.477], [-7.24, 5.319, 9.477], [-0.185, 2.287, 9.523], [-7.198, 2.287, 9.523], [-5.019, 3.754, 10.656], [-12.038, 3.761, 10.645], [-4.98, 0.735, 10.739], [-12.019, 0.722, 10.734], [-0.091, 0.732, 10.948], [-7.083, 0.741, 10.939], [-3.574, 2.281, 11.075], [-10.595, 2.28, 10.997], [-2.176, 0.735, 11.279], [-9.174, 0.755, 11.236], [-2.126, 3.794, 11.282], [-9.141, 3.789, 11.268], [-6.987, 2.304, 12.344], [-14.005, 2.296, 12.368], [-6.933, 5.347, 12.439], [-13.964, 5.326, 12.454], [-1.993, 5.33, 12.798], [-9.012, 5.357, 12.716], [-5.513, 3.776, 12.654], [-12.528, 3.768, 12.655], [-4.078, 5.328, 12.994], [-11.108, 5.323, 12.877], [-3.996, 2.344, 13.172], [-11.058, 2.278, 13.039], [-1.792, 3.699, 14.14], [-8.868, 3.764, 14.068], [-1.896, 0.831, 14.217], [-8.89, 0.837, 14.161], [-0.35, 2.225, 14.566], [-7.45, 2.256, 14.53], [-3.935, 0.68, 14.597], [-10.88, 0.877, 14.753], [-5.974, 0.719, 14.586], [-12.912, 0.7, 14.498], [-6.061, 3.74, 14.644], [-13.024, 3.794, 14.663], [-4.226, 6.396, 16.516], [-3.683, 10.299, 15.615], [-2.721, 8.25, 16.457], [-6.815, 6.88, 16.833], [-5.89, 10.808, 16.744], [-5.155, 8.586, 16.634], [-9.344, 6.964, 16.75], [-8.114, 5.168, 15.949], [-7.896, 8.93, 16.43], [-11.714, 7.149, 16.755], [-10.805, 5.157, 15.486], [-10.488, 8.782, 15.564], [-14.204, 7.744, 16.484], [-13.388, 5.481, 16.587], [-12.35, 9.466, 16.866], [-15.871, 5.94, 16.516], [-15.052, 9.904, 16.576], [-3.94, 7.737, 18.607], [-3.14, 5.582, 18.586], [-2.333, 9.512, 18.571], [-6.439, 8.141, 18.683], [-5.598, 5.99, 18.698], [-4.765, 9.894, 18.62], [-8.928, 8.477, 18.618], [-8.168, 6.258, 18.668], [-7.333, 10.239, 18.552], [-11.292, 8.693, 18.695], [-10.524, 6.48, 18.716], [-9.809, 10.462, 17.605], [-13.876, 9.129, 18.636], [-13.071, 6.97, 18.636], [-12.172, 4.818, 18.66], [-15.535, 7.363, 18.542], [-14.71, 5.21, 18.623], [-3.627, 9.076, 20.645], [-2.802, 6.935, 20.645], [-1.977, 4.795, 20.645], [-6.102, 9.432, 20.645], [-5.277, 7.292, 20.645], [-4.452, 5.152, 20.645], [-8.577, 9.789, 20.645], [-7.752, 7.649, 20.645], [-6.927, 5.508, 20.645], [-11.052, 10.146, 20.645], [-10.227, 8.006, 20.645], [-9.402, 5.865, 20.645], [-13.527, 10.503, 20.645], [-12.702, 8.362, 20.645], [-11.877, 6.222, 20.645], [-15.177, 8.719, 20.645], [-14.352, 6.579, 20.645], [-4.177, 6.46, 22.646], [-3.352, 10.384, 22.646], [-2.527, 8.244, 22.646], [-6.652, 6.817, 22.646], [-5.827, 10.741, 22.646], [-5.002, 8.6, 22.646], [-9.127, 7.173, 22.646], [-8.302, 5.033, 22.646], [-7.477, 8.957, 22.646], [-11.602, 7.53, 22.646], [-10.777, 5.39, 22.646], [-9.952, 9.314, 22.646], [-14.077, 7.887, 22.646], [-13.252, 5.746, 22.646], [-12.427, 9.67, 22.646], [-15.727, 6.103, 22.646], [-14.902, 10.027, 22.646]]}, "notes_on_the_results": {"warnings": ["The first layer has been pulled out of shape. For 1 of its 17 Ni, the nearest atom of the film's other layers is 3.22 Å away, against 2.41 Å as it was laid. Parting the film just behind that layer wasn't calculated.", "By PET-MAD's energies of known phases, these two would react, by 0.12 eV an atom. This is their contact before any new phase has grown."]}, "run_times": ["search of a film's placings with PET-MAD (140 atoms): 99 s on 16 vCPUs (Intel Xeon).", "r²SCAN+rVV10 relaxation of a slab (140 atoms): 689 s on 60 vCPUs (AMD EPYC).", "r²SCAN+rVV10 relaxation of a slab, 4 runs (68 to 72 atoms): 153 to 4,457 s each on 16 vCPUs (Intel Xeon)."]}